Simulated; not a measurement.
{"property": "core-level binding energies and their shifts (XPS)", "surface": "hydroxylated monoclinic HfO₂(-111), with 2.3 terminal OH, 2.3 bridging OH and 2.3 H₂O per nm²", "species": "AcOH (acetic acid), adsorbed whole. 1 of its O is bonded to 1 Hf of the surface. It donates 1 hydrogen bond.", "structure_from": "r²SCAN+rVV10 in our DFT code relaxed it, after a search with a learned potential. It's the lowest structure found in which the adsorbate stays whole, but the search also met a lower product of a reaction. In that functional it lies at -1.52 eV from the clean slab and the free adsorbate.", "series": ["Core levels after adsorption of AcOH on monoclinic HfO₂(-111), changing how the surface is ended"], "slab": "The slab was cut from the bulk crystal, with 3 trilayers, of which the lowest is held. Water was partly split on it, at places that were sought with the learned potential PET-MAD and ranked in r²SCAN+rVV10. Its back has the same ending, which is held too. Here its cell has 28 H, 86 O, 36 Hf and 2 C in all, on 1.31 nm², which makes 0.76 of the added species per nm².", "definition": "A binding energy is the energy that takes one electron out of that atom's core shell, with the other electrons relaxed and the nuclei held, as in the main line of an X-ray photoelectron spectrum (XPS). It counts from the clean face's vacuum level, with the substrate's own lines held where they are on the clean face, as spectra are aligned in practice. A measured spectrum counts from the sample's Fermi level, and so lies several eV lower, so it's the distances between the lines here, the substrate's included, that compare with one. A shift is this line less the other, so that a positive one is a higher binding energy. Its initial-state part is the change in the depth of the shell's Kohn–Sham level without a hole, and its final-state part is the rest, which is negative where the hole is better screened. Satellites, multiplets and vibrations are left out.", "method": "Plane-wave PAW DFT in VASP 6.6.1, in r²SCAN, HSE06 and PBEsol, all on that one structure, with a cutoff of 450 eV, real-space projectors, Gaussian smearing of 0.05 eV, the Γ point, and the Coulomb kernel cut off across the vacuum. The PAW files are H, O, Hf_sv_GW and C. Each energy is the difference of two self-consistent total energies, with and without the hole (ΔSCF). The hole is spherical and has no spin, and the rest of the core is frozen. The runs have no spin. The electron leaves the slab. Our own classical correction turns the thin slab, with a hole in every cell, into a thick solid with one hole. It treats the hole as a charge in a layered dielectric (after Komsa and Pasquarello, Phys. Rev. Lett. 110, 095505, 2013), whose permittivity is the slab's own answer to a field in r²SCAN. With a hole the bands' fillings are held, with few or no empty bands, so VASP's warnings of too few bands and of their order are expected. The energy is minimised until a step gains under 3 meV, or for at most 16 steps (twice, if those still gain over 30), in PBEsol from the ground state's orbitals, and then in each other functional from the last one's. That aims at the state which grows out of the ground state, though where the hole pulls an empty level down, electrons can drift into it. Charges are Bader's, from critic2, and count the hole's own. They're only a rough guide to a shift, since a hole makes its atom's basin swell, and the border between two atoms of one element moves easily. So a species' gain of Bader electrons overstates what the hole draws from the slab, most of all where its atom is bonded to the surface. A bond here is a distance within about 0.4 Å of the sum of two covalent radii.", "scale": "The calculation gives only differences, so each functional is made to match one measured line of each element, which no shift depends on: O 1s at 539.9 eV in H2O gas (as given by Ozaki et al., 2016); C 1s at 290.84 eV in CH4 gas (as given by Wang and Chong, 2025); Hf 4f7/2 at 14.2 eV from the Fermi level in hafnium (as given by the X-Ray Data Booklet), with HSE06 made to match r²SCAN on HfCl4 gas instead. ", "known_errors": "Our lab check was on OH, water and small molecules on oxides, half of them on TiO₂. r²SCAN missed 14 measured shifts between two lines of one element in one sample by 0.30 eV on average, or 11% of their mean size (HSE06 by 0.31 eV and PBEsol by 0.29 eV), and by 1.1 at most, and had the right sign in 14 of the 14 of 0.2 eV or more. It missed 4 distances between lines of unlike elements by 0.34 eV on average, or 0.16% (HSE06 by 0.26 eV and PBEsol by 0.53 eV), and by 0.5 at most. That met our own marks. It had no case like this one, with such a species on this sort of substrate, so these values' errors may be larger. A transition metal's own line in a compound is less sure: r²SCAN missed 6 measured shifts of Ti, Cr, Fe and Co between gases by 0.45 eV on average, or 18% (HSE06 by 0.30 eV). The scale of Hf is set in a metallic crystal, and carries over to other materials less well. On such scales r²SCAN's binding energies of gases were off from measurements by -0.1 to +0.1 eV for Sn, -1.2 to -0.3 eV for Ti, -1.1 to -0.3 eV for Cr, +0.3 to +0.4 eV for Fe and +0.2 to +0.9 eV for Co (at most 0.3%), and no other element was tested. A distance between such a line and another element's has that error too, and shifts between like compounds should be surer. On the molecules by which we chose the PAW files, r²SCAN's shifts differed on average from those of all-electron PySCF, whose whole core relaxes, by 0.03 eV for O (2%; 8 molecules; 0.05 eV in the final-state part alone), 0.05 eV for C (1%; 10 molecules; 0.03 eV in the final-state part alone) and 0.04 eV for Hf (2%; 3 molecules; 0.25 eV in the final-state part alone). In tests on a few insulators and semiconductors, a line moved by 0.03 eV on average and 0.16 at most with the holes twice as far apart, at the same coverage (21 holes, in PBEsol); by 0.03 eV on average and 0.10 at most with a thicker slab (9 holes, in PBEsol); by 0.01 eV on average and 0.08 at most with a finer k-mesh (15 holes, in PBEsol); by 0.03 eV on average and 0.13 at most with a cutoff of 600 eV and exact projectors (9 holes, in r²SCAN). Between our thin slabs of one compound, the distance of the substrate's own lines from each other varies by up to about 0.4 eV (0.7 in SrTiO₃). No shift of a surface species from a free molecule was checked against measurements, and such a one also has the error of the face's vacuum level. The lines are for this coverage, and include the field of the species in the other cells. In three PBEsol tests outside metals, a quarter of the coverage moved a line by 0.14 to 0.37 eV, or 14 to 27% of the species' change to the vacuum level. A line also depends on its structure: bonds 0.02 Å shorter moved one molecule's Hf 4f by 0.22 eV.", "substrate": {"about": "Its own lines are of a hole on one atom near the clean slab's middle, which is only 5 Å under its outermost atoms, moved by their initial-state shifts to the mean of that element's atoms there.", "binding_energy_eV": {"Hf 4f7/2": {"r²SCAN": 20.85, "HSE06": 20.83, "PBEsol": 20.5}, "O 1s": {"r²SCAN": 534.74, "HSE06": 534.72, "PBEsol": 534.89}}, "standard_deviation_of_those_atoms'_levels_in_r²SCAN_eV": {"Hf": 0.04, "O": 0.27}, "electronic_permittivity_in_the_slab's_middle_in_r²SCAN": 4.5, "change_of_the_vacuum_level_from_the_clean_face's_in_r²SCAN_eV": -0.39}, "lines": [{"line": "O 1s", "atom": "O1", "which_is": "O in AcOH, bonded to C, and to Hf of the surface", "atoms_like_it_with_itself": 1, "bond_lengths_ang": {"C": [1.25], "surface Hf": [2.26]}, "height_over_the_clean_face's_outermost_heavy_atom_ang": 0.3, "binding_energy_eV": {"r²SCAN": 537.45, "HSE06": 537.44, "PBEsol": 537.45}, "shifts": [{"from": "the substrate's own line", "eV": {"r²SCAN": 2.71, "HSE06": 2.72, "PBEsol": 2.56}, "initial-state_part_in_r²SCAN_eV": 1.5, "final-state_part_in_r²SCAN_eV": 1.21}, {"from": "free AcOH's O bonded to C", "eV": {"r²SCAN": -0.74, "HSE06": -0.75, "PBEsol": -0.81}, "initial-state_part_in_r²SCAN_eV": 0.95, "final-state_part_in_r²SCAN_eV": -1.69}], "in_r²SCAN": {"bader_charge_without_and_with_the_hole_e": [-1.27, -0.73], "species'_gain_of_bader_electrons_with_the_hole": 0.16, "correction_for_the_hole's_images_already_included_eV": 2.73}}, {"line": "C 1s", "atom": "C2", "which_is": "C in AcOH, bonded to 2 O and C", "atoms_like_it_with_itself": 1, "bond_lengths_ang": {"O": [1.25, 1.28], "C": [1.49]}, "height_over_the_clean_face's_outermost_heavy_atom_ang": 1.2, "doubt": "Its energy was slow to settle, probably as electrons drifted into a level that the hole pulls down. So every functional's value may include some or all of that transfer, and a measured line may be split, or lie higher. ", "binding_energy_eV": {"r²SCAN": 294.15, "HSE06": 294.53, "PBEsol": 293.96}, "shifts": [{"from": "free AcOH's C bonded to 2 O and C", "eV": {"r²SCAN": -1.11, "HSE06": -0.95, "PBEsol": -1.2}, "initial-state_part_in_r²SCAN_eV": 0.77, "final-state_part_in_r²SCAN_eV": -1.88}], "in_r²SCAN": {"bader_charge_without_and_with_the_hole_e": [1.61, 0.43], "species'_gain_of_bader_electrons_with_the_hole": 0.3, "correction_for_the_hole's_images_already_included_eV": 2.73}}, {"line": "O 1s", "atom": "O3", "which_is": "O in AcOH, bonded to H and C", "atoms_like_it_with_itself": 1, "bond_lengths_ang": {"H": [1.08], "C": [1.28]}, "hydrogen_bonds": ["donated to O, 1.37 Å from the H"], "height_over_the_clean_face's_outermost_heavy_atom_ang": 0.9, "binding_energy_eV": {"r²SCAN": 538.08, "HSE06": 538.09, "PBEsol": 538.03}, "shifts": [{"from": "the substrate's own line", "eV": {"r²SCAN": 3.34, "HSE06": 3.36, "PBEsol": 3.15}, "initial-state_part_in_r²SCAN_eV": 1.98, "final-state_part_in_r²SCAN_eV": 1.36}, {"from": "free AcOH's O bonded to H and C", "eV": {"r²SCAN": -2.06, "HSE06": -2.06, "PBEsol": -2.11}, "initial-state_part_in_r²SCAN_eV": -0.18, "final-state_part_in_r²SCAN_eV": -1.88}], "in_r²SCAN": {"bader_charge_without_and_with_the_hole_e": [-1.23, -0.71], "species'_gain_of_bader_electrons_with_the_hole": 0.18, "correction_for_the_hole's_images_already_included_eV": 2.74}}, {"line": "C 1s", "atom": "C4", "which_is": "C in AcOH, bonded to 3 H and C", "atoms_like_it_with_itself": 1, "bond_lengths_ang": {"H": [1.09, 1.09, 1.09], "C": [1.49]}, "height_over_the_clean_face's_outermost_heavy_atom_ang": 2.5, "binding_energy_eV": {"r²SCAN": 290.88, "HSE06": 290.95, "PBEsol": 290.8}, "shifts": [{"from": "free AcOH's C bonded to 3 H and C", "eV": {"r²SCAN": -0.69, "HSE06": -0.66, "PBEsol": -0.76}, "initial-state_part_in_r²SCAN_eV": 0.38, "final-state_part_in_r²SCAN_eV": -1.07}], "in_r²SCAN": {"bader_charge_without_and_with_the_hole_e": [-0.01, -1.1], "species'_gain_of_bader_electrons_with_the_hole": 0.11, "correction_for_the_hole's_images_already_included_eV": 3.04}}, {"line": "Hf 4f7/2", "atom": "Hf5", "which_is": "surface Hf bonded to 6 O, and to O of the species", "atoms_like_it_with_itself": 1, "bond_lengths_ang": {"O": [2.05, 2.05, 2.13, 2.16, 2.18, 2.29], "species O": [2.26]}, "height_over_the_clean_face's_outermost_heavy_atom_ang": -1.9, "binding_energy_eV": {"r²SCAN": 21.22, "HSE06": 21.23, "PBEsol": 20.85}, "shifts": [{"from": "the substrate's own line", "eV": {"r²SCAN": 0.37, "HSE06": 0.4, "PBEsol": 0.35}, "initial-state_part_in_r²SCAN_eV": 0.24, "final-state_part_in_r²SCAN_eV": 0.13}], "in_r²SCAN": {"bader_charge_without_and_with_the_hole_e": [2.69, 2.84], "correction_for_the_hole's_images_already_included_eV": 2.39}}], "agreement_of_the_functionals": {"shifts_whose_sign_they_agree_on": 7, "shifts_whose_sign_they_disagree_on": 0, "their_mean_span": "0.13 eV, or 8% of the shifts' mean size"}, "clean_face's_top_atoms'_binding_energies_in_r²SCAN_eV": ["O bonded to 2 H and Hf, 0.0 Å deep: 537.98", "Hf bonded to 6 O, 2.1 Å deep: 21.13", "O bonded to H and Hf, 0.3 Å deep: 535.97", "O bonded to H and 2 Hf, 1.0 Å deep: 536.33", "Hf bonded to 7 O, 2.6 Å deep: 21.05", "O bonded to 3 Hf, 1.7 Å deep: 534.41", "O bonded to 4 Hf, 3.0 Å deep: 535.10", "O bonded to 3 Hf, 2.3 Å deep: 534.28"], "structure": {"about": "In Å, with z along the outward normal. The atoms with lines are numbered, and the rest of the species and the slab's nearest atoms follow.", "cell_ang": [[11.87, 0.0, 0.0], [-4.945, 11.033, 0.0], [0.0, 0.0, 25.0]], "atoms": ["O1 0.00 0.00 0.00", "C2 -0.61 0.67 0.87", "O3 -1.10 1.83 0.65", "C4 -0.83 0.10 2.23", "Hf5 0.48 0.14 -2.21", "H -0.07 -0.64 2.46", "H -1.80 -0.39 2.23", "H -0.85 0.89 2.98", "H -0.92 2.05 -0.40", "O -0.69 2.06 -1.75", "O 1.51 -0.71 -3.77", "O 1.72 1.74 -2.47", "O -1.25 0.25 -3.45", "O -0.47 -1.80 -2.08", "O 2.23 -0.78 -1.28", "H -1.89 -1.53 -0.14", "H -2.98 3.68 -0.82", "H 2.71 -0.15 -0.71", "O 1.30 3.62 -0.30", "O -3.48 2.97 -1.25", "Hf -2.40 2.04 -2.96", "H 1.00 -2.85 -0.22", "Hf 0.63 3.59 -2.50", "O -2.74 -1.49 -0.60", "H 2.14 3.05 -0.26", "Hf 3.24 -1.66 -2.94", "Hf -2.50 -1.38 -2.66", "H -4.08 -0.60 -0.25", "O -1.42 4.01 -3.29", "H 1.62 4.53 -0.20"]}, "run_times": ["the ground state of a slab in VASP, in PBEsol and then r²SCAN and then HSE06, with its answer to a field (152 atoms): 3,830 s on 16 vCPUs (Intel Xeon).", "a core hole of a slab in VASP, in PBEsol and then r²SCAN and then HSE06, 5 runs (152 atoms): 2,395 to 3,365 s each on 16 vCPUs (AMD EPYC, Intel Xeon)."]}